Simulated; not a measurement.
{"formula": "RbNpCl5", "space_group": "C2/c", "property": "magnetic ground state among collinear orders", "method": {"name": "r²SCAN+U (U = 1 eV on Np)", "program": "dft", "known_error": "Our tests don't give its error for the magnetic order of a compound of Np or Pu, and it can choose the wrong order, or give one to a crystal that really has none."}, "notes": ["The moments are spins alone, and a site's is that within a sphere whose radius is about 0.4 of its atom's shortest bond.", "A label such as Cl3 counts that element's sites, in the structure's order.", "The values with spin–orbit coupling rest on a further run, with no atom moved and the spins started along c. All the others leave it out. A small change in an actinide's spin doesn't show that the coupling matters little.", "The moments on neptunium are the spins alone, without the orbital moment, which opposes the spin and is usually as large or larger. The real moments on neptunium, and their order, may be quite different, or they may vanish.", "With spin–orbit coupling a gap in r²SCAN+U is usually too narrow, so it needn't be nearer the real one than the gap without."], "caution": "Some of these results are doubtful; see the notes after them.", "values": {"magnetic_order": "antiferromagnetic", "kind_of_order_is_decided_in_this_method": true, "net_moment_μB_per_formula_unit": 0.0, "site_moments_μB": {"Np": [2.85, -2.85], "Cl3": [0.03, -0.03]}, "with_spin_orbit": {"sizes_of_spin_moments_μB": {"Np": 2.7}}, "without_it_on_the_same_k_points": {"sizes_of_spin_moments_μB": {"Np": 2.85}}, "list_of_orders": [{"order": "the ground state's order (spins opposed in all of the Np–Np pairs at 5.37 Å and none at 7.39 Å)", "energy_meV_per_magnetic_atom": -0.7}, {"order": "spins opposed in all of the Np–Np pairs at 5.37 Å and all at 7.39 Å", "energy_meV_per_magnetic_atom": -0.7}, {"order": "spins opposed in half of the Np–Np pairs at 5.37 Å and none at 7.39 Å", "energy_meV_per_magnetic_atom": -0.4}, {"order": "spins opposed in half of the Np–Np pairs at 5.37 Å and half at 7.39 Å", "energy_meV_per_magnetic_atom": -0.3}, {"order": "parallel spins", "energy_meV_per_magnetic_atom": 0}]}, "structure": {"cell": {"a": 12.164, "b": 8.384, "c": 10.741, "beta": 113.67}, "sites": [["Rb", "4e", 0, 0.4717, 0.25], ["Np", "4a", 0, 0, 0], ["Cl", "4e", 0, 0.061, 0.25], ["Cl", "8f", 0.0885, 0.2834, 1.013], ["Cl", "8f", 0.2093, 0.1207, 0.616]], "relaxed_in": "r²SCAN+U (U = 1 eV on Np)", "starting_structure": "a calculated one from the Alexandria database"}, "ground_state": {"method": "r²SCAN+U", "program": "dft", "energy_above_hull_meV_per_atom": 26}, "notes_on_the_results": {"notes": ["By their coarse meshes of k-points, the list's energies can be several meV off.", "The lowest orders that were compared lie within 1 meV per magnetic atom of each other, so in this method the crystal would order only below about 10 K, if at all, unless other pairs of spins couple more strongly.", "Spins are opposed in all of the Np–Np pairs at 5.37 Å and in none at 7.39 Å. The spins form alternating (001) layers, 4.9 Å apart. The pairs that Cl bridges at over 140° are Np–Cl–Np at 5.37 Å (158°), all opposed.", "This is the lowest state found from nine collinear starts. The list's distances and energies, per Np, are from rougher runs with fewer k-points, on the structure relaxed from parallel spins. With the full k-points, and relaxed only where that promised a gain, this state lies 0.7 meV per Np below parallel spins. Relaxing this order promised next to no gain, so its structure is the one to which the parallel start relaxed. The list leaves out further states, from −0.3 up.", "The electrons with a U may settle in several states, and this is the lowest that a search found in this cell."]}}